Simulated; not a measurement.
{"formula": "LaIrSbO", "space_group": "P4/nmm", "property": "Mössbauer parameters", "of": {"nucleus": "121Sb"}, "method": {"name": "r²SCAN", "program": "dft", "known_error": "In our tests its isomer shifts missed 16 measured ones by 0.5 mm/s on average, and its quadrupole couplings missed 83 measured ones of various elements, three of them Sb's, by 10% in the median."}, "notes": ["The parameters are for atoms at rest. Velocities are for the γ ray of 37.13 keV. The coupling is eQVzz, for the ground level's tabulated quadrupole moment Q of −543 mb (Stone, IAEA, INDC(NDS)-0833, 2021).", "The isomer shift is against InSb, from the density at the nucleus by a straight line that is fitted to the measured shifts of 16 sites. In our tests that line put InSb itself at +0.47 mm/s, and not at zero. How well it ranks similar crystals hasn't been tested.", "Spin–orbit coupling is left out, which can move the gradients at and beside Ir and Sb. In our tests it moved some heavy elements' by next to nothing, and Bi's in Bi₂Se₃ by over half."], "values": {"sites": {"Sb": {"isomer_shift_mm_per_s": 1.42, "quadrupole_coupling_mm_per_s": 4.26, "Vzz_1e21_V_per_m2": -9.72, "asymmetry": 0, "Vzz_axis": "along c"}}}, "structure": {"origin_choice": 2, "cell": {"a": 4.218, "c": 9.038}, "sites": [["La", "2c", 0.25, 0.25, 0.372], ["Ir", "2a", 0.75, 0.25, 0], ["Sb", "2c", 0.25, 0.25, 0.831], ["O", "2b", 0.75, 0.25, 0.5]], "relaxed_in": "r²SCAN", "starting_structure": "a guess, made by putting other elements into a known structure and scaling its cell"}, "ground_state": {"method": "r²SCAN", "program": "dft", "energy_above_hull_meV_per_atom": 18, "magnetic_order": "none"}, "notes_on_the_results": {"notes": ["By Löwdin's projections, Sb's valence shell holds 1.58 s and 3.48 p electrons, of which the p orbital along the axis of Vzz holds 1.19 electrons, and the two across it 1.14 each on average. These counts move charge from anions to cations, so they compare only between sites with like neighbours, and to about 0.03 electron. In our tests an imbalance of under 0.2 electron followed the gradient poorly. In a few test crystals an s electron was worth about −19 mm/s of shift, and a p electron +1."]}, "run_times": {"this_property": ["r²SCAN single point with electric field gradients (8 atoms, 2,352 k-points): 13 s on 16 vCPUs (AMD EPYC).", "r²SCAN single point with electric field gradients (8 atoms, 1,152 k-points): 23 s on 4 vCPUs (AMD EPYC).", "r²SCAN single point (8 atoms, 576 k-points): 16 s on 4 vCPUs (AMD EPYC).", "Together these used 6.1 vCPU-minutes."]}}